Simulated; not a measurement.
{"formula": "MgCd2Br6", "space_group": "C2/m", "property": "spin–orbit splittings at the band edges", "method": {"name": "r²SCAN with spin–orbit coupling", "program": "dft", "known_error": "In our tests on 11 semiconductors with no atom heavier than tellurium, r²SCAN's split-off energies were typically 5% under the measured ones (in Carrier and Wei, arXiv:cond-mat/0403409), while its gaps are usually too narrow, and its spin splittings have had only one test against measurement (Sakano et al., arXiv:1205.3005)."}, "notes": ["The bands, and so the gap, were made self-consistent with spin–orbit coupling, with no atom moved.", "The crystal has an inversion, which with time reversal keeps every level twofold, so no band's spins are split.", "Coordinates of k are in the reciprocal axes of the conventional cell.", "The remaining notes are on the crystal's structure and ground state.", "The gap of a halide in r²SCAN+rVV10 is typically 25 to 35% too narrow, by our tests."], "values": {"r²SCAN_gap_without_the_coupling_eV": 3.67, "r²SCAN_gap_with_the_coupling_eV": 3.62, "valence_top_at": "near k = (0.83, 0, −0.38)", "conduction_bottom_at": "Γ", "valence_spin_splitting_meV": 0, "valence_spin_splitting_coefficient_α_eV_Å": 0, "conduction_spin_splitting_meV": 0, "conduction_spin_splitting_coefficient_α_eV_Å": 0}, "structure": {"cell": {"a": 16.945, "b": 3.927, "c": 7.78, "beta": 102.07}, "sites": [["Mg", "2a", 0, 0, 0], ["Cd", "4i", 0.3342, 0, 0.6683], ["Br", "4i", 0.1619, 0, 0.0786], ["Br", "4i", 0.1664, 0, 0.5833], ["Br", "4i", 0.5016, 0, 0.7631]], "relaxed_in": "r²SCAN+rVV10", "starting_structure": "a calculated one from the Alexandria database"}, "ground_state": {"method": "r²SCAN+rVV10", "program": "dft", "energy_above_hull_meV_per_atom": 5, "magnetic_order": "none"}, "notes_on_the_results": {"notes": ["Without the coupling, neither edge is a threefold level that lies clear of the other bands, so no split-off energy is given."]}, "run_times": {"this_property": ["r²SCAN single point, 2 runs (9 atoms): 6 s (36 k-points) and 22 s (160 k-points) on 4 vCPUs (Intel Xeon).", "r²SCAN single point with band energies, 3 runs (9 atoms, 36 k-points): from 10 s (bands at 15 k-points) to 24 s (bands at 89 k-points) on 4 vCPUs (Intel Xeon), summing to 48 s.", "r²SCAN+SOC single point with band energies (9 atoms, 36 k-points, with a search for the band edges over many further k-points): 10 s on 16 vCPUs (Intel Xeon).", "Together these used 7.7 vCPU-minutes."]}}